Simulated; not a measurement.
{"title": "InCl₃ leaving (*Cl)(*PCl)InCl₂, on bare InP(110) (after 3 Cl₂)", "sort": "desorption of a product", "process": "chemical etching, by neutral molecules or atoms in a vacuum, with no ions, light or solvent", "equation": "(*Cl)(*PCl)InCl₂ → the surface without it + InCl₃(g)", "notation": "A star marks an atom that is bound to the rest of the solid, a dot a dangling bond, and (g) one molecule or atom in the gas.", "surface": "bare InP(110). The surface had already been through *In + *P + Cl₂(g) → *In–Cl + *P–Cl. Then came *InCl + *P + Cl₂(g) → *InCl–Cl + *P–Cl. Then came *InCl₂ + *P + Cl₂(g) → *InCl₂–Cl + *P–Cl. Each earlier step gave the lowest such product that a search found, whatever its barrier. A freer search of one of those steps ended with another bond broken, and the search for this step didn't start from that form, whatever its energy.", "series": [{"series": "A surface atom desorbs with its end groups (the earlier steps: 3 × Cl₂ on one cation; what leaves with it: Cl₃)", "what_changes": "the surface and its site", "here": "bare InP(110); In"}, {"series": "A surface atom desorbs with its end groups (the surface: bare InP(110); the earlier steps: 3 × X₂ on one In; what leaves with it: X₃; the atom: In)", "what_changes": "the halogen X", "here": "Cl"}], "method": {"slab": "The slab was cut from the bulk crystal, with 5 atomic layers and a bare, relaxed back. The lowest 2 are held. For this record DFT relaxed all but the 24 held atoms of the slab's 66 (In₃₀P₃₀Cl₆), in a periodic cell of 12.49 by 11.77 Å at 90° (1.47 nm²) that is 27.5 Å high.", "dft": "Plane-wave PAW DFT, with a cutoff of 510 eV (around which the plane waves fade out), a 2×2 mesh of k-points shifted from Γ by 0.5 and 0.5 of a step, Gaussian smearing of 0.01 eV and a dipole correction. Each gas is one molecule in a box, at the same cutoff. Structures were converged on r²SCAN+rVV10's own forces, to 0.03 eV/Å unless a doubt says otherwise, by our optimiser, in which a learned potential only chooses the next point. Each energy is then a single point with a search for lower electronic states, magnetic ones included. The values in HSE06-D3(BJ), rev-vdW-DF2, RPBE and ωB97M-V are such single points on r²SCAN+rVV10's structures, and not those methods' own minima or saddles. RPBE has no dispersion term, so can put a state that dispersion binds, as it does a large adsorbed molecule, far too high.", "search": "Paths were searched with the potential PET-MAD (PET-MAD-S 1.6, learned from r²SCAN without spin), with D3(BJ) added. From 1 choice of reacting atoms it relaxed 95 poses with the bonds half made, tried to climb from 3 of them to saddles, and drove the bonds from 26 other starts, and found 6 paths, repeats included. 4 of the lowest paths were then tried in DFT. The record gives the lowest, preferring those without side reactions. Each saddle has a negative curvature in DFT, and was followed down on both sides. A lower path, or another reaction altogether, may exist. Beside those counts, a second search from 22 new starts, with another learned potential, offered DFT two further paths. The lowest product was also sought by a second search, from new starts.", "zero_point_terms": "They are harmonic, from the vibrations of 10 atoms at and around the reacting bonds, with all the others held.", "warnings": "The optimiser's points go through the program's interface for dynamics, which can warn of a trajectory's energy whenever the search jumps to an unrelated structure. A real change of electronic state at a given structure shows against its single point, and is then listed as a doubt."}, "known_errors": ["This sort of step hasn't been checked against measurements. Where 17 saddles from the same search were set against experiments, mostly for small molecules on silicon and metals, r²SCAN+rVV10's energy from the gas was off by 0.38 eV on average (70% of their mean size), and too low in 16.", "In a random 44 steps with a whole barrier, a harder search from another seed moved that by a mean 0.04 eV (3%), and lowered no highest saddle by over 0.05 eV, but in two it found only a barrier 0.3 or 0.5 eV (5 or 48%) higher. Of eight with a partial or stray path, it lowered one by 1.05 eV (75% of those barriers' mean). Of 11 with no barrier, it gave a saddle in one. ", "Energies are electronic ones, extrapolated to no smearing, with no zero-point, thermal or entropy terms and no spin–orbit coupling. They hold for this slab and coverage, and the slab's size wasn't varied for this case.", "A surface that earlier steps prepared may not be in its lowest form. "], "doubts": ["Some of these results are doubtful; see the notes after them."], "reacting_bonds": {"mechanism_searched": "The reacting In atom and its Cl₃ are drawn away from every atom that holds them. They may rest on others before they desorb.", "site_and_mechanism": "directly", "bonds_to_break": ["In49–P55", "Cl65–In51"]}, "outcome": "One saddle was found on the path. The step's largest rise is from the path's end to the products apart. The group first moves to another site (In49–P59 and In53–Cl61 formed), so the saddles are those of that move, and not of its leaving.", "values": [{"quantity": "barrier, for a move to another site", "definition": "The energy of the saddle less that of the surface before the step.", "eV": {"r²SCAN+rVV10": 0.57, "HSE06-D3(BJ)": 0.62, "rev-vdW-DF2": 0.5, "RPBE": 0.76, "ωB97M-V": 0.76}, "agreement": "The slab's 4 methods with dispersion span 0.26 eV, or 46% of r²SCAN+rVV10's value.", "zero_point_term_to_add_eV": {"r²SCAN+rVV10": -0.02}}, {"quantity": "reverse barrier, for a move to another site", "definition": "The energy of the saddle less that of the path's end.", "eV": {"r²SCAN+rVV10": 0.57, "HSE06-D3(BJ)": 0.62, "rev-vdW-DF2": 0.5, "RPBE": 0.76, "ωB97M-V": 0.76}, "agreement": "The slab's 4 methods with dispersion span 0.26 eV, or 46% of r²SCAN+rVV10's value.", "zero_point_term_to_add_eV": {"r²SCAN+rVV10": -0.02}}, {"quantity": "largest rise", "definition": "Each method's own largest rise from one state to a later one, between the reactants and the products, among the states that it calculated. In r²SCAN+rVV10 it's from the path's end to the products apart.", "eV": {"r²SCAN+rVV10": 1.67, "HSE06-D3(BJ)": 1.82, "rev-vdW-DF2": 1.43, "RPBE": 0.76, "ωB97M-V": 1.65}, "agreement": "The slab's 4 methods with dispersion span 0.39 eV, or 23% of r²SCAN+rVV10's value.", "zero_point_term_to_add_eV": {"r²SCAN+rVV10": -0.02}}, {"quantity": "reaction energy", "definition": "The energy of the products apart less that of the surface before the step. It's negative where the step releases energy. The surface after is the lowest of 2 relaxed forms.", "eV": {"r²SCAN+rVV10": 1.67, "HSE06-D3(BJ)": 1.82, "rev-vdW-DF2": 1.43, "RPBE": 0.56, "ωB97M-V": 1.65}, "agreement": "The slab's 4 methods with dispersion agree on the sign, and span 0.39 eV, or 23% of r²SCAN+rVV10's value. RPBE, without dispersion, has the same sign as r²SCAN+rVV10.", "zero_point_term_to_add_eV": {"r²SCAN+rVV10": -0.03}}, {"quantity": "reaction energy before anything leaves, for a move to another site", "definition": "The energy of the path's end less that of the surface before the step.", "eV": {"r²SCAN+rVV10": 0.0, "HSE06-D3(BJ)": 0.0, "rev-vdW-DF2": 0.0, "RPBE": 0.0, "ωB97M-V": 0.0}, "agreement": "The slab's 4 methods with dispersion span 0.00 eV.", "zero_point_term_to_add_eV": {"r²SCAN+rVV10": -0.01}}, {"quantity": "desorption energy of what leaves", "definition": "The energy of the products apart less that of the path's end. It includes the surface's relaxation afterwards, and no barrier to it was searched for.", "eV": {"r²SCAN+rVV10": 1.67, "HSE06-D3(BJ)": 1.82, "rev-vdW-DF2": 1.43, "RPBE": 0.56, "ωB97M-V": 1.65}, "agreement": "The slab's 4 methods with dispersion agree on the sign, and span 0.39 eV, or 23% of r²SCAN+rVV10's value. RPBE, without dispersion, has the same sign as r²SCAN+rVV10.", "zero_point_term_to_add_eV": {"r²SCAN+rVV10": -0.02}}], "notes": ["A separate search over sites and conformers found no product of this equation alone that lies more than 0.05 eV below this path's."], "states": {"about": "All of these are r²SCAN+rVV10's, unless a key names another method. An atom's number is its place in the cell, and a bonded neighbour is any atom within about 1.3 times the sum of the covalent radii, which at a saddle can be a mere contact. Energies count from the surface before the step, with any arriving gas far away. An imaginary wavenumber is from DFT's curvature along a direction that the optimiser's model gave, so its size is a lower limit. A slab's gap and edges are those of the whole thin slab at its k-points, surface states and underside included, so they aren't the material's own. Those points omit Γ, so they can overstate even the slab's gap, and serve only to compare states. Where a molecule has no bound empty level, its LUMO is a state of its box. The dipole is the whole cell's, and is positive where its positive end is on top.", "in_order": [{"state": "the surface before the step", "is": "a minimum", "energy_eV": 0.0, "lengths_Å": {"In49–P55": 2.61, "Cl65–In51": 2.56}, "bonded_neighbours_Å": {"In49": "Cl63 2.33, Cl61 2.33, Cl65 2.55, P55 2.61", "In51": "P57 2.49, P45 2.54, P55 2.61, Cl65 2.56", "P55": "Cl62 2.10, In49 2.61, In51 2.61, In40 2.63", "Cl65": "In49 2.55, In51 2.56"}, "bader_charges_e": {"In49": 1.51, "In51": 1.03, "P55": -0.14, "Cl65": -0.61}, "gap_eV": {"r²SCAN+rVV10": 1.87, "HSE06-D3(BJ)": 2.28}, "band_edges_from_the_vacuum_eV": {"r²SCAN+rVV10": {"highest_filled": -6.61, "lowest_empty": -4.73}, "HSE06-D3(BJ)": {"highest_filled": -6.87, "lowest_empty": -4.59}}, "dipole_e_Å": -0.81}, {"state": "the path's start", "is": "a minimum", "energy_eV": 0.0, "lengths_Å": {"In49–P55": 2.61, "Cl65–In51": 2.56}}, {"state": "the saddle", "is": "a saddle", "energy_eV": 0.57, "lengths_Å": {"In49–P55": 2.81, "Cl65–In51": 2.93}, "imaginary_wavenumber_per_cm": 64, "bonded_neighbours_Å": {"In49": "Cl63 2.34, Cl65 2.57, Cl61 2.57, Cl66 2.80, P55 2.81, P59 2.82", "In51": "P57 2.58, P45 2.58, P55 2.59, Cl65 2.93", "P55": "Cl62 2.09, In40 2.56, In51 2.59, In49 2.81", "Cl65": "In49 2.57, In51 2.93"}, "bader_charges_e": {"In49": 1.53, "In51": 1.0, "P55": -0.07, "Cl65": -0.64}, "gap_eV": {"r²SCAN+rVV10": 1.74, "HSE06-D3(BJ)": 2.18}, "dipole_e_Å": -0.76, "other_bonds_since_the_reactants": "In49–P59, In49–Cl66 and In53–Cl61 formed"}, {"state": "the path's end", "is": "a minimum", "energy_eV": 0.0, "lengths_Å": {"In49–P55": 4.39, "Cl65–In51": 5.12}, "bonded_neighbours_Å": {"In49": "Cl63 2.33, Cl65 2.33, Cl61 2.55, P59 2.61", "In51": "P57 2.48, P45 2.54, P55 2.54", "P55": "Cl62 2.13, In51 2.54, In40 2.58", "Cl65": "In49 2.33"}, "bader_charges_e": {"In49": 1.51, "In51": 0.86, "P55": -0.02, "Cl65": -0.58}, "gap_eV": {"r²SCAN+rVV10": 1.87, "HSE06-D3(BJ)": 2.28}, "dipole_e_Å": -0.81, "other_bonds_since_the_reactants": "In49–P59 and In53–Cl61 formed"}, {"state": "the surface after the step", "is": "a minimum", "bonded_neighbours_Å": {"In51": "P57 2.48, P45 2.53, P55 2.54", "P55": "Cl62 2.14, In51 2.54, In40 2.58"}, "bader_charges_e": {"In51": 0.85, "P55": -0.03}, "gap_eV": {"r²SCAN+rVV10": 1.87, "HSE06-D3(BJ)": 2.27}, "band_edges_from_the_vacuum_eV": {"r²SCAN+rVV10": {"highest_filled": -5.88, "lowest_empty": -4.01}, "HSE06-D3(BJ)": {"highest_filled": -6.13, "lowest_empty": -3.85}}, "dipole_e_Å": -0.22}, {"state": "the leaving gas", "is": "a molecule of InCl₃", "bonded_neighbours_Å": {"In49": "Cl61 2.30, Cl63 2.30, Cl65 2.30", "Cl65": "In49 2.30"}, "bader_charges_e": {"In49": 1.62, "Cl65": -0.54}, "homo_lumo_gap_eV": {"r²SCAN+rVV10": 4.79, "HSE06-D3(BJ)": 5.73}}]}, "structures": {"about": "Positions in Å of the reacting groups and the atoms that hold them, with the vacuum along +z. The minima and saddles are r²SCAN+rVV10's. The slab is periodic in its plane, so two bonded atoms may be printed a cell apart.", "the path's start": "In40 6.18 3.02 12.43; P45 8.36 -1.45 12.53; In49 5.79 0.40 16.82; In51 8.54 0.27 14.39; In53 0.01 0.50 14.21; P55 6.49 1.84 14.76; P57 10.46 1.77 14.85; P59 2.06 1.86 14.84; Cl61 4.07 -1.17 16.98; Cl62 7.38 3.42 15.82; Cl63 6.14 1.69 18.73; Cl65 7.87 -1.04 16.48; Cl66 4.16 -0.15 13.75", "the saddle": "In40 6.23 3.06 12.37; P45 8.30 -1.41 12.63; In49 4.16 0.72 16.12; In51 8.19 0.33 14.54; In53 0.13 0.33 14.54; P55 6.23 2.00 14.70; P57 10.40 1.57 14.98; P59 2.10 2.00 14.70; Cl61 2.19 -0.93 16.19; Cl62 6.98 3.59 15.83; Cl63 4.16 1.90 18.14; Cl65 6.13 -0.94 16.19; Cl66 4.16 0.02 13.42", "the path's end": "In40 6.27 2.94 12.50; P45 8.32 -1.43 12.56; In49 2.59 0.45 16.82; In51 8.31 0.50 14.22; In53 -0.21 0.27 14.40; P55 6.25 1.85 14.84; P57 10.34 1.77 14.86; P59 1.84 1.86 14.75; Cl61 0.51 -1.00 16.51; Cl62 7.23 3.48 15.80; Cl63 2.29 1.77 18.71; Cl65 4.32 -1.11 16.98; Cl66 4.15 -0.16 13.75"}, "notes_on_the_results": {"doubts": ["Another proposed path, which might be lower, came to nothing in DFT. It reacted in another way first."]}, "run_times": ["search for the lowest product with the learned potential PET-MAD and D3(BJ), 5 runs (62 to 66 atoms): 67 to 181 s each on 16 vCPUs (AMD EPYC, Intel Xeon).", "r²SCAN+rVV10 relaxation, with the learned potential PET-MAD choosing the steps, 13 runs (60 to 66 atoms): 28 to 113 s each on 16 vCPUs (AMD EPYC, AMD EPYC 9755, Intel Xeon).", "r²SCAN+rVV10 single point, with a search for lower electronic states, 17 runs (60 to 66 atoms): 65 to 165 s each on 16 vCPUs (AMD EPYC, AMD EPYC 9755, Intel Xeon Platinum 8488C).", "r²SCAN+rVV10 relaxation of a molecule in the DFT code, with the learned potential PET-MAD choosing the steps, 3 runs (2 to 4 atoms): 10 to 33 s each on 8 vCPUs (AMD EPYC, AMD EPYC 9755).", "r²SCAN+rVV10 single point of a molecule in the DFT code, with a search for lower electronic states, 3 runs (2 to 4 atoms): 13 to 42 s each on 8 vCPUs (AMD EPYC, AMD EPYC 9755, Intel Xeon).", "relaxations with the learned potential PET-MAD and D3(BJ) (66 atoms): 51 s on 8 vCPUs (Intel Xeon).", "search for the step's paths with the learned potential PET-MAD and D3(BJ) (66 atoms): 3,017 s on 16 vCPUs (AMD EPYC).", "starts for a second search with the learned potential PET-MAD and D3(BJ) (66 atoms): 76 s on 8 vCPUs (Intel Xeon).", "searches for saddles and their ends with a learned potential, and not DFT (66 atoms): 66 s on one shared H100.", "single points on a second search's paths with the learned potential PET-MAD and D3(BJ) (66 atoms): 34 s on 4 vCPUs (Intel Xeon).", "r²SCAN+rVV10 search for saddles and their ends in the DFT code, with the learned potential PET-MAD choosing the steps (66 atoms): 5,262 s on 16 vCPUs (AMD EPYC).", "first guesses at the step's saddles with the learned potential PET-MAD and D3(BJ) (66 atoms): 105 s on 16 vCPUs (Intel Xeon).", "relaxations with a learned potential, and not DFT (62 atoms): 3 s on one shared H100.", "checks of the proposed structures with the learned potential PET-MAD and D3(BJ) (66 atoms): 30 s on 8 vCPUs (AMD EPYC).", "rev-vdW-DF2 single point of a molecule in the DFT code, with a search for lower electronic states (4 atoms): 37 s on 8 vCPUs (Intel Xeon).", "RPBE single point of a molecule in the DFT code, with a search for lower electronic states (4 atoms): 8 s on 8 vCPUs (AMD EPYC).", "HSE06-D3(BJ) single point of a molecule in the DFT code, with a search for lower electronic states (4 atoms): 57 s on 8 vCPUs (Intel Xeon).", "ωB97M-V single point of a molecule in the DFT code, with a search for lower electronic states (4 atoms): 112 s on 8 vCPUs (Intel Xeon).", "rev-vdW-DF2 single point, with a search for lower electronic states (66 atoms): 119 s on 16 vCPUs (AMD EPYC 9755).", "RPBE single point, with a search for lower electronic states (66 atoms): 54 s on 16 vCPUs (AMD EPYC).", "HSE06-D3(BJ) single point, with a search for lower electronic states (66 atoms): 18 s on one H100.", "ωB97M-V single point, with a search for lower electronic states (66 atoms): 64 s on one H100.", "rev-vdW-DF2 single points on 3 structures in the DFT code, with a search for lower electronic states (66 atoms): 171 s on 16 vCPUs (AMD EPYC).", "RPBE single points on 3 structures in the DFT code, with a search for lower electronic states (66 atoms): 167 s on 16 vCPUs (AMD EPYC).", "HSE06-D3(BJ) single points on 3 structures in the DFT code, with a search for lower electronic states (66 atoms): 59 s on one H100.", "ωB97M-V single points on 3 structures in the DFT code, with a search for lower electronic states (66 atoms): 170 s on one H100.", "r²SCAN+rVV10 force constants by finite differences in the DFT code, 4 runs (62 to 66 atoms): 530 to 1,330 s each on 16 vCPUs (AMD EPYC, AMD EPYC 9755).", "r²SCAN+rVV10 force constants by finite differences in the DFT code (4 atoms): 149 s on 8 vCPUs (Intel Xeon)."]}